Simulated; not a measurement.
{"formula": "C14H11Br2N", "space_group": "P2_1", "property": "effective masses", "method": {"name": "r²SCAN+rVV10 without spin–orbit coupling or phonons, as the bare bands' conductivity masses, averaged over each edge's carriers at 300 K", "program": "The DFT code and BoltzTraP2 26.3.1"}, "notes": ["A carrier's mass is the harmonic mean over directions.", "The distance to the next band is the least at one k-point, among the states within 0.1 eV of the edge.", "A density-of-states mass gives the effective density of states at 300 K, and can lie under the conductivity mass where a band isn't parabolic.", "Values are capped at 50 mₑ. A heavier mass is only rough, and the interpolation's noise can make it far too light.", "Coordinates of k are in the reciprocal axes of the conventional cell.", "The remaining notes are on the crystal's structure and ground state.", "In a crystal of molecules, the gap in r²SCAN+rVV10 was typically 35 to 45% narrower than by G₀W₀ in our tests."], "values": {"electron_mass_mₑ": 17, "electron_masses_by_direction_mₑ": {"along b": 8.3, "at 4° from a": 22, "at 4° from the normal to the ab plane": "over 50"}, "electron_density_of_states_mass_mₑ": 12, "effective_density_of_conduction_states_at_300_K_per_cm3": 1e+21, "conduction_bottom_at": "zone-boundary point k = (0.5, 0, 0)", "distance_to_the_next_conduction_band_eV": 0.0, "hole_mass_mₑ": 7.9, "hole_masses_by_direction_mₑ": {"at 2° from a": 4.7, "along b": 7.8, "at 2° from the normal to the ab plane": 25}, "hole_density_of_states_mass_mₑ": 7.4, "effective_density_of_valence_states_at_300_K_per_cm3": 5e+20, "valence_top_at": "near k = (0.5, 0.39, 0)", "distance_to_the_next_valence_band_eV": 0.0}, "structure": {"cell": {"a": 4.049, "b": 10.912, "c": 13.451, "beta": 95.21}, "sites": [["C", "2a", -0.0024, 0, 0.2672], ["C", "2a", 0.0396, 0.7743, 0.583], ["C", "2a", 0.0581, 0.346, 0.8574], ["C", "2a", 0.0716, 0.6843, 0.6565], ["C", "2a", 0.0753, 0.8824, 0.2361], ["C", "2a", 0.0842, 0.0684, 0.3571], ["C", "2a", 0.1412, 0.2457, 0.5067], ["C", "2a", 0.2086, 0.5774, 0.7964], ["C", "2a", 0.2651, 0.4211, 0.9198], ["C", "2a", 0.2607, 0.89, 0.8356], ["C", "2a", 0.27, 0.0415, 0.4469], ["C", "2a", 0.2902, 0.1306, 0.5203], ["C", "2a", 0.3434, 0.5383, 0.8899], ["C", "2a", 0.4518, 0.7895, 0.7874], ["H", "2a", 0.0679, 0.9283, 0.7826], ["H", "2a", 0.1534, 0.8637, 0.5943], ["H", "2a", 0.147, 0.8559, 0.9008], ["H", "2a", 0.164, 0.3121, 0.5668], ["H", "2a", 0.2373, 0.8223, 0.2824], ["H", "2a", 0.3679, 0.3866, 0.9914], ["H", "2a", 0.3928, 0.9538, 0.4591], ["H", "2a", 0.3541, 0.2516, 0.1597], ["H", "2a", 0.4272, 0.9654, 0.8591], ["H", "2a", 0.4256, 0.3267, 0.2751], ["H", "2a", 0.507, 0.5956, 0.9382], ["N", "2a", 0.2464, 0.6881, 0.7492], ["Br", "2a", 0.0517, 0.6891, 0.0927], ["Br", "2a", 0.4765, 0.5957, 0.3535]], "relaxed_in": "r²SCAN+rVV10", "starting_structure": "a measured one from the Crystallography Open Database"}, "ground_state": {"method": "r²SCAN+rVV10", "program": "dft", "energy_above_hull_meV_per_atom": 201, "magnetic_order": "none"}, "notes_on_the_results": {"notes": ["Electrons, whose edge lies at the zone-boundary point k = (0.5, 0, 0): 8.28 mₑ along b, 21.9 at 4° from a and 130 at 4° from the normal to the ab plane, with a harmonic mean of 17.2. Their density-of-states mass, with all bands and valleys, is 11.9 mₑ. At the edge's own wavevector, the next band lies 0.13 eV higher. Among the states within 0.1 eV of the edge, that vertical distance falls to zero.", "The remaining notes are on the crystal's structure and ground state.", "Its volume ends 7% smaller than in the measured structure from which it began. The calculation leaves out thermal and zero-point expansion."], "on_the_method": {"known_error": "We have no test on crystals of molecules or on bands as narrow as its electrons' and holes', whose masses depend strongly on the functional, and whose real carriers often hop as small polarons."}}, "run_times": {"this_property": ["r²SCAN+rVV10 single point with band energies, 5 runs (56 atoms, 20 k-points): from 33 s (bands at 33 k-points) to 1.8 min (bands at 320 k-points) on 16 vCPUs (Intel Xeon), summing to 6.2 min.", "BoltzTraP2, band interpolation and Boltzmann transport (56 atoms, 4 bands, 259 irreducible k-points): 2 s on 4 vCPUs (AMD EPYC).", "Together these used 1.7 vCPU-hours."]}}